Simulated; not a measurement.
{"formula": "Ba3Ag", "space_group": "P4/mmm", "property": "magnetic moments under pressure", "method": {"name": "r²SCAN, from cells of slightly less and more volume with the shape and atoms relaxed, at 0 K", "program": "our DFT code", "known_error": "In our tests of r²SCAN on three strongly magnetic metals, the net moment's fall with pressure was within 12% of the measured one in two of them, but three times too small in YFe₂, and in 29 crystals whose d ln m/d ln V was 1 or more, another meta-GGA found no magnetic order in half, and typically differed by a factor of two in the rest."}, "caution": "The crystal's structure or ground state is in some doubt; see the notes after the results.", "structure": {"cell": {"a": 4.189, "c": 11.196}, "sites": [["Ba", "1a", 0, 0, 0], ["Ba", "2h", 0.5, 0.5, 0.3279], ["Ag", "1b", 0, 0, 0.5]], "relaxed_in": "r²SCAN", "starting_structure": "a calculated one from the Alexandria database"}, "values": {"log_moment_slope_with_log_volume": 1.87, "hydrostatic_bulk_modulus_GPa": 13.4}, "ground_state": {"method": "r²SCAN", "program": "our DFT code", "energy_above_hull_meV_per_atom": 15, "magnetic_order": "ferromagnetic", "kind_of_order_is_decided_in_this_method": false}, "repeats": [{"of": "a calculation under pressure", "report": ["This is VASP's calculation of the response to pressure, in r²SCAN, after the crystal was relaxed again.", "Under pressure: with 2% less and more volume (steps of 0.02 in ln V), and the shape and atoms relaxed, in the same magnetic order, the pressure changes by +0.27 and −0.26 GPa, which is a bulk modulus of 13.4 GPa.", "The integral of the spin density's size, which is 0.25 μB per atom, changes by −3.61% when squeezed and by +3.92% when stretched, so d ln m/d ln V is 1.88. The net moment changes by +0.006 and −0.009 μB per formula unit.", "To allow for noise, this repeat takes a kink 1.5 times as large as a first run would. It may leave a strained cell's shape less fully relaxed."], "run_times": {"this_calculation": ["The learned potential PET-OMat, finite-difference Hessian to precondition DFT's relaxation, 4 runs (4 atoms): 6 to 10 s each on 4 vCPUs (AMD EPYC), summing to 28 s."]}}], "notes_on_the_results": {"notes": ["With 2% less and more volume (steps of 0.02 in ln V), and the shape and atoms relaxed, in the same magnetic order, the pressure changes by +0.28 and −0.26 GPa, which is a bulk modulus of 13.4 GPa. Each 1% of volume changes a by 0.32% and c by 0.37%.", "The integral of the spin density's size, which is 0.25 μB per atom, changes by −3.59% when squeezed and by +3.90% when stretched, so d ln m/d ln V is 1.87. The net moment changes by +0.006 and −0.009 μB per formula unit.", "The remaining notes are on the crystal's structure and ground state.", "Another structure of this formula, one from Alexandria in space group Cmcm, lies 5 meV per atom below the crystal.", "The magnetic order is undecided, since a rougher run with opposed spins, which are slight within the atomic spheres, ended near or below parallel spins and wasn't followed up. DFT often gives a metal weak moments that the real one lacks, so this one's may not be real."]}, "run_times": {"this_property": ["Our DFT code, r²SCAN relaxation in a fixed cell, 5 runs (4 atoms, 1,024 k-points, spin-polarised): from 16 s to 45 s (both of those: 1 step) on 16 vCPUs, summing to 2.6 min."]}}